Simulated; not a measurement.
{"formula": "BaMnGaF7", "space_group": "C2/c", "property": "magnetic ground state among collinear orders", "method": {"name": "r²SCAN+U (U = 1.7 eV on Mn)", "program": "dft", "known_error": "On oxides and halides with a U in our tests, it told rightly whether a magnet has a net moment or is an antiferromagnet in 158 of 184, missed measured ordered moments by 0.3 μB on average, and gave an order to 10 of 11 that really have none. Its competing phases and elements may have used one too. Put on one zero, their energies agreed within 0.13 meV per atom in nine of ten, but about one magnetic run in fifty ended in another state."}, "notes": ["The moments are spins alone, and a site's is that within a sphere whose radius is about 0.4 of its atom's shortest bond.", "A label such as Mn1 counts that element's sites, in the structure's order.", "In our tests on five chlorides and bromides, the gap in r²SCAN with a U was up to 1.5 eV too narrow. We have tested no fluoride, whose gap may be several eV too narrow."], "caution": "Some of these results are doubtful; see the notes after them.", "values": {"magnetic_order": "ferrimagnetic", "kind_of_order_is_decided_in_this_method": true, "net_moment_μB_per_formula_unit": 0.0, "site_moments_μB": {"Mn1": 4.23, "Mn2": -4.24}, "list_of_orders": [{"order": "spins opposed in all of the Mn1–Mn2 pairs at 3.67 Å, all of the Mn1–Mn1 pairs at 5.28 Å, none at 7.32 Å and half at 7.38 Å", "energy_meV_per_magnetic_atom": -6.4}, {"order": "spins opposed in all of the Mn1–Mn2 pairs at 3.67 Å, none of the Mn1–Mn1 pairs at 5.28 Å, none at 7.32 Å and all at 7.38 Å", "energy_meV_per_magnetic_atom": -6.4}, {"order": "the ground state's order (spins opposed in all of the Mn1–Mn2 pairs at 3.67 Å, none of the Mn1–Mn1 pairs at 5.28 Å, none at 7.32 Å and none at 7.38 Å)", "energy_meV_per_magnetic_atom": -6.4}, {"order": "parallel spins", "energy_meV_per_magnetic_atom": 0}]}, "structure": {"cell": {"a": 13.787, "b": 5.285, "c": 14.646, "beta": 91.2}, "sites": [["Ba", "8f", 0.1901, 0.4554, 0.1212], ["Mn", "4a", 0, 0, 0], ["Mn", "4e", 0, 0.9547, 0.25], ["Ga", "8f", 0.1192, 0.4955, 0.8744], ["F", "8f", 0.0059, 0.3892, 0.6586], ["F", "8f", 0.0572, 0.0847, 0.1286], ["F", "8f", 0.0815, 0.3312, 0.4807], ["F", "8f", 0.1201, 0.2209, 0.2976], ["F", "8f", 0.1291, 0.1989, 0.9527], ["F", "8f", 0.1643, 0.2855, 0.7777], ["F", "8f", 0.2483, 0.443, 0.4114]], "relaxed_in": "r²SCAN+U (U = 1.7 eV on Mn)", "starting_structure": "a measured one from the Crystallography Open Database"}, "ground_state": {"method": "r²SCAN+U", "program": "dft", "energy_above_hull_meV_per_atom": 0}, "notes_on_the_results": {"notes": ["By their coarse meshes of k-points, the list's energies can be several meV off.", "Its opposed Mn moments are equal, as in an antiferromagnet, and it counts as ferrimagnetic only because no symmetry relates their sites. Spins are opposed in all of the Mn1–Mn2 pairs at 3.67 Å and in none of the Mn1–Mn1 pairs at 5.28 Å.", "This is the lowest state found from ten collinear starts. The list's distances and energies, per Mn, are from rougher runs with fewer k-points, on the structure relaxed from parallel spins. With the full k-points, and relaxed only where that promised a gain, this state lies 6.4 meV per Mn below parallel spins. Relaxing this order promised next to no gain, so its structure is the one to which the parallel start relaxed. The list leaves out further states, from −3.2 up."]}}